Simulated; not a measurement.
{"formula": "C16H24N6O22", "space_group": "P-1", "property": "refractive index and optical absorption", "method": {"name": "r²SCAN+rVV10 by independent particles, moved to HSE06's gap, without excitons, local fields, phonons or spin–orbit coupling", "program": "dft", "known_error": "In our tests on three crystals of molecules or rare-gas atoms the refractive index was 6 to 9% too high, partly because their relaxed cells are denser than the measured ones."}, "notes": ["Local fields, which are strong in a molecule or a molecular ion, would lower the index most along its bonds, and can halve the birefringence, though they hardly changed a carbonate's.", "The onsets rest on HSE06's gap, which is too narrow in such crystals, and leave out excitons, which lower a real edge and so take back much of that error, or reverse it. In our two tests, that gap lay 0.3 and 0.4 eV above the measured edge of absorption.", "Coordinates of k are in the reciprocal axes of the conventional cell.", "The remaining notes are on the crystal's structure and ground state.", "In a crystal of molecules, the gap in r²SCAN+rVV10 was typically 35 to 45% narrower than by G₀W₀ in our tests."], "structure": {"cell": {"a": 7.136, "b": 9.175, "c": 9.391, "alpha": 83.03, "beta": 85.15, "gamma": 73.17}, "sites": [["C", "2i", 0.1119, 0.2597, 0.3313], ["C", "2i", 0.1417, 0.9714, 0.1947], ["C", "2i", 0.1656, 0.2405, 0.175], ["C", "2i", 0.1868, 0.1075, 0.11], ["C", "2i", 0.2603, 0.3558, 0.9633], ["C", "2i", 0.2813, 0.2228, 0.8971], ["C", "2i", 0.3222, 0.4896, 0.8881], ["C", "2i", 0.3396, 0.2084, 0.7397], ["H", "2i", 0.0158, 0.6224, 0.3064], ["H", "2i", 0.1765, 0.7548, 0.1888], ["H", "2i", 0.1791, 0.5287, 0.2015], ["H", "2i", 0.1924, 0.887, 0.536], ["H", "2i", 0.2368, 0.2354, 0.5103], ["H", "2i", 0.3244, 0.9189, 0.8804], ["H", "2i", 0.3011, 0.7069, 0.8945], ["H", "2i", 0.3256, 0.4812, 0.5783], ["H", "2i", 0.3389, 0.5451, 0.4016], ["H", "2i", 0.3711, 0.6528, 0.5279], ["H", "2i", 0.3741, 0.8454, 0.7315], ["H", "2i", 0.3987, 0.8805, 0.4641], ["O", "2i", 0.0475, 0.661, 0.6288], ["O", "2i", 0.0573, 0.9819, 0.3135], ["O", "2i", 0.1547, 0.6039, 0.2727], ["O", "2i", 0.1986, 0.8488, 0.127], ["O", "2i", 0.2285, 0.3056, 0.6508], ["O", "2i", 0.2457, 0.6155, 0.947], ["O", "2i", 0.2618, 0.1967, 0.4106], ["O", "2i", 0.3306, 0.8374, 0.5471], ["O", "2i", 0.3785, 0.8229, 0.8361], ["O", "2i", 0.4408, 0.4719, 0.7851], ["O", "2i", 0.4821, 0.1021, 0.7077], ["N", "2i", 0.201, 0.3633, 0.1009], ["N", "2i", 0.2453, 0.1, 0.9718], ["N", "2i", 0.3972, 0.5389, 0.5014]], "relaxed_in": "r²SCAN+rVV10", "starting_structure": "a measured one from the Crystallography Open Database"}, "values": {"refractive_index_at_long_wavelengths": 1.69, "electronic_permittivity": 2.87, "refractive_index_at_589_nm": 1.73, "refractive_index_at_589_nm_by_polarisation": {"at 23° from a": 1.55, "at 14° from b": 1.78, "at 28° from c": 1.85}, "birefringence_at_long_wavelengths": 0.263, "birefringence_at_589_nm": 0.293, "abbe_number": 27, "onset_of_direct_absorption_at_1_per_μm_eV": 3.96, "onset_above_band_gap_eV": 0.02, "onset_of_direct_absorption_at_10_per_μm_eV": 4.55, "direct_absorption_at_589_nm_per_μm": 0, "efficiency_of_an_ideal_solar_cell_0.5_μm_thick_by_direct_absorption_percent": 0.0}, "ground_state": {"method": "r²SCAN+rVV10", "program": "dft", "energy_above_hull_meV_per_atom": 148, "magnetic_order": "none"}, "notes_on_the_results": {"notes": ["Every transition is moved up by 1.19 eV, which makes the least direct gap 3.96 eV, as in HSE06. The band gap in HSE06 is 3.94 eV, and without phonons nothing is absorbed between the two.", "The transition across r²SCAN+rVV10's least direct gap, at the zone-boundary point k = (0.5, 0, 0.5), is weak: its Kane energy 2|p|²/m is 0.09 eV, as a mean over polarisations. That is summed over the 2 transitions within about 0.03 eV of the lowest. The first transition at that point whose mean Kane energy is 1 eV or more lies 1.49 eV higher.", "Some polarisation reaches 1 per μm at 3.96 eV, and at 4.54 eV all of them do, a spread of 0.58 eV. The first polarisation lies at 28° from b and the last at 39° from a, 72° apart.", "Up to 11 eV, the mean ε₂, smoothed by 0.1 eV, has peaks of 2.4 at 5.5 eV, 1.4 at 7.0 eV, 2.0 at 7.8 eV and 1.8 at 8.3 eV.", "The remaining notes are on the crystal's structure and ground state.", "Its volume ends 6% smaller than in the measured structure from which it began. The calculation leaves out thermal and zero-point expansion."]}, "run_times": {"this_property": ["HSE06 single point with band energies (68 atoms, 24 k-points, bands at 5 k-points): 77 s on 32 vCPUs (Intel Xeon).", "r²SCAN+rVV10 single point with independent-particle optics (68 atoms, 36 k-points, 276 bands, k·p interpolation between the k-points): 31 s on 16 vCPUs (AMD EPYC).", "r²SCAN+rVV10 single point with independent-particle optics (68 atoms, 36 k-points, 1 k-point for the optics, 92 empty bands): 60 s on 16 vCPUs (Intel Xeon).", "Together these used 65 vCPU-minutes."]}}